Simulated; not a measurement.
{"formula": "AgCd2AlS4", "space_group": "I-42m", "property": "infrared spectrum", "method": {"name": "r²SCAN, from the harmonic vibrations at Γ and the Born charges", "program": "dft", "known_error": "In our tests of r²SCAN on 200 measured infrared and Raman lines of 41 crystals, half of the frequencies were within 1.6% and nine in ten within 7%, soft ones worst, but no intensity was compared with a measurement."}, "notes": ["By symmetry, the optical modes are 2A1 + 2B1, seen in Raman spectra alone; 4B2 + 6E, seen in both Raman and infrared spectra; and A2, seen in neither.", "The lines are at their harmonic, transverse frequencies. Stability away from Γ wasn't calculated. Only some are described one by one, mostly the strongest. Intensities are areas, averaged over directions and for a mole of the formula as it's written. A relative one has the largest as 100. Brackets give the direction of the field that is absorbed. Only the main shares of the kinetic energy are given. A line with no motion named may still stretch bonds.", "The remaining notes are on the crystal's structure and ground state.", "r²SCAN puts Cu's and Ag's filled d levels too high, so such a compound's gap is typically 0.6 to 1.1 eV too narrow, and can close."], "values": {"infrared_active_lines": 10, "strongest_line_cm-1": 429, "its_intensity_km_per_mol": 924, "total_intensity_km_per_mol": 2554, "highest_polar_longitudinal_frequency_cm-1": 459, "lines": [{"frequency_cm-1": 43, "symmetry": "E (⊥ c)", "relative_intensity": 0, "raman_active": true, "kinetic_energy": "Ag 53%, Cd 34%"}, {"frequency_cm-1": 154, "symmetry": "E (⊥ c)", "relative_intensity": 27, "raman_active": true, "kinetic_energy": "S 47%, Ag 20%, Al 18%", "motion": "stretches Ag–S"}, {"frequency_cm-1": 195, "symmetry": "B2 (∥ c)", "relative_intensity": 28, "raman_active": true, "kinetic_energy": "S 48%, Cd 41%", "motion": "shifts AlS₄ groups"}, {"frequency_cm-1": 229, "symmetry": "B2 (∥ c)", "relative_intensity": 8, "raman_active": true, "kinetic_energy": "S 77%, Al 19%", "motion": "bends AlS₄ groups"}, {"frequency_cm-1": 278, "symmetry": "E (⊥ c)", "relative_intensity": 55, "raman_active": true, "kinetic_energy": "S 82%", "motion": "bends AlS₄ groups"}, {"frequency_cm-1": 418, "symmetry": "B2 (∥ c)", "relative_intensity": 55, "raman_active": true, "kinetic_energy": "Al 59%, S 41%", "motion": "stretches Al–S antisymmetrically"}, {"frequency_cm-1": 429, "symmetry": "E (⊥ c)", "relative_intensity": 100, "raman_active": true, "kinetic_energy": "Al 60%, S 40%", "motion": "stretches Al–S antisymmetrically"}], "all_absorbing_lines_cm-1": [43, 59, 95, 154, 195, 229, 244, 278, 418, 429], "their_relative_intensities": [0, 0, 1, 27, 28, 8, 2, 55, 55, 100]}, "structure": {"cell": {"a": 5.821, "c": 10.988}, "sites": [["Ag", "2a", 0, 0, 0], ["Cd", "4d", 0, 0.5, 0.25], ["Al", "2b", 0, 0, 0.5], ["S", "8i", 0.227, 0.227, 0.3843]], "relaxed_in": "r²SCAN", "starting_structure": "a calculated one, made by putting other elements into a structure from the Materials Project or the Crystallography Open Database and relaxing it with the learned potential PET-OMat"}, "ground_state": {"method": "r²SCAN", "program": "dft", "energy_above_hull_meV_per_atom": 0, "magnetic_order": "none"}, "notes_on_the_results": {"notes": ["The Born charges, as means over directions and each element's atoms, are 1.06 for Ag, 2.21 for Cd, 2.57 for Al and −2.01 for S."]}, "run_times": {"this_property": ["r²SCAN DFPT Γ-point phonons, permittivity and Born charges with their ground state (8 atoms, 75 k-points, 144-point k-mesh for the field's response in a reduced basis): 1.8 min on 16 vCPUs (AMD EPYC)."]}}